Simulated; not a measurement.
{"formula": "Au2(SeO3)2(SeO4)", "space_group": "Cmc2_1", "property": "relaxed structure and formation energy", "method": {"name": "r²SCAN+rVV10", "program": "our DFT code", "known_error": "On layered crystals in our tests, it missed measured formation enthalpies by 0.08 eV per atom and volumes by 1.9% on average. Its competing phases and elements may have used any of our builds. Put on one zero, their energies agreed within 0.13 meV per atom in nine of ten, but about one magnetic run in fifty ended in another state."}, "notes": ["A learned potential took the relaxation's first steps, and DFT finished it. No distortion of lower symmetry was looked for, except any that an order of spins or orbitals brings, so the crystal may be unstable against one.", "The values with spin–orbit coupling rest on a further run, with no atom moved. All the others leave it out. In our tests on six compounds, our DFT code and VASP differed by 0.01 eV per atom on average in the coupling's effect on the formation energy.", "The hull is built from a list of measured and predicted phases of these elements, in the same method. Most of those were relaxed by a learned potential and then loosely by DFT, which in a few left the potential's cell as it was.", "In our tests the cohesive energies of 22 transition metals missed by 0.4 eV per atom on average, and a compound carries its elements' errors in proportion.", "A label such as Se1 counts that element's sites, in the structure's order.", "The formation energy is relative to fcc Au, trigonal Se and O₂ molecules.", "Our list of phases has no other structure of this formula, so none was compared.", "In our tests on compounds of Rh, Ir, Pd, Pt or Au with oxygen or a halogen, the gap in r²SCAN+rVV10 was typically 30 to 50% narrower than HSE06's, which may itself be too wide."], "structure": {"cell": {"a": 16.738, "b": 6.293, "c": 8.269}, "sites": [["Au", "8b", 0.1597, 0.0324, 0], ["Se", "4a", 0, 0.1351, 0.6558], ["Se", "8b", 0.1605, 0.4587, 0.3785], ["O", "4a", 0, 0.2349, 0.476], ["O", "4a", 0, 0.2897, 0.8111], ["O", "8b", 0.0793, 0.0362, 0.1783], ["O", "8b", 0.1533, 0.3461, 0.0219], ["O", "8b", 0.1698, 0.2776, 0.535], ["O", "8b", 0.2402, 0.0287, 0.8212]], "relaxed_in": "r²SCAN+rVV10", "before_relaxation": {"source": "a measured one from the Crystallography Open Database", "space_group": "Cmc2_1", "cell": {"a": 16.891, "b": 6.301, "c": 8.327}, "sites": [["Au", "8b", 0.1596, 0.0242, 0], ["Se", "4a", 0, 0.1405, 0.6513], ["Se", "8b", 0.1614, 0.4677, 0.3796], ["O", "4a", 0, 0.2378, 0.4711], ["O", "4a", 0, 0.3024, 0.8041], ["O", "8b", 0.0801, 0.03, 0.1773], ["O", "8b", 0.1543, 0.3397, 0.0235], ["O", "8b", 0.1697, 0.2859, 0.5342], ["O", "8b", 0.2389, 0.0217, 0.8211]]}}, "values": {"formation_energy_eV_per_atom": -0.529, "energy_above_hull_meV_per_atom": 8, "cohesive_energy_eV_per_atom": 3.48, "band_gap_eV": 1.4, "gap_is_direct": false, "least_direct_gap_eV": 1.52, "density_g_per_cm3": 6.03, "volume_Å3_per_atom": 14.52, "magnetic_order": "none", "formation_energy_with_spin_orbit_eV_per_atom": -0.539, "band_gap_with_spin_orbit_eV": 1.48, "least_direct_gap_with_spin_orbit_eV": 1.58, "dimensions_of_bonding": 2, "is_polar": true, "nearest_neighbours_Å": {"Se–O": 1.61, "Au–O": 1.98}, "neighbours": {"Au": "4 O (1 at 1.98, 1 at 1.99 and 2 at 2.00 Å) [AuO₄ square, angles 83 to 97°]", "Se1": "4 O (2 at 1.61 and 2 at 1.72 Å) [SeO₄ tetrahedron, angles 101 to 120°]", "Se2": "3 O (1 at 1.71 and 2 at 1.73 Å) [SeO₃ trigonal pyramid]", "O1 and O2": "1 Se at 1.61 Å", "O3, O4, O5 and O6": "1 Se at 1.71 to 1.73 Å and 1 Au at 1.98 to 2.00 Å (Se–O–Au 116 to 130°)"}, "lowest_mixture_of_other_formulas": [{"formula": "Au2(Se2O5)(SeO3)2", "space_group": "C2/c", "share_of_atoms": 0.85, "formation_energy_eV_per_atom": -0.609, "structure_is_from": "the Materials Project"}, {"formula": "Au2O3", "space_group": "Fdd2", "share_of_atoms": 0.083, "formation_energy_eV_per_atom": -0.173, "structure_is_from": "the Materials Project"}, {"formula": "O2", "space_group": "C2/m", "share_of_atoms": 0.067, "formation_energy_eV_per_atom": -0.068, "structure_is_from": "the Materials Project"}], "energy_above_that_mixture_meV_per_atom": 8}, "measured": ["Measured at an unlisted temperature: a = 16.891 Å, b = 6.301 Å and c = 8.327 Å (Inorganic Chemistry, 2004; COD 4311594). The relaxed volume is 1.7% smaller. In the measured cell, the relaxed fractional coordinates put every atom within 0.10 Å of its measured place."], "notes_on_the_results": {"notes": ["Through its 4 O, Au shares corners with 4 Se. Through its 4 O, Se1 shares corners with 2 Au. Through its 3 O, Se2 shares corners with 3 Au.", "The strongest bonds, judged by their lengths, form layers, and the shortest contact between those is O–O at 2.97 Å.", "No moments survive from a start with parallel spins.", "The band gap is indirect, from the zone-boundary point k = (1, 0, 0) to Γ. The least direct gap lies at Γ. Here k is in the reciprocal axes of the conventional cell."]}, "run_times": {"relaxation_and_ground_state": ["The learned potential PET-MAD, first guess at the structure, which DFT may not use (30 atoms): 21 s on 4 vCPUs (AMD EPYC).", "Our DFT code, r²SCAN+rVV10 single point, 2 runs (30 atoms, 24 k-points): 27 s and 38 s (spin-polarised) on 4 vCPUs (AMD EPYC).", "Our DFT code, r²SCAN+rVV10 relaxation (30 atoms, 24 k-points, 10 steps): 2.1 min on 4 vCPUs (Intel Xeon Platinum 8488C).", "Our DFT code, r²SCAN+rVV10 relaxation (30 atoms, 96 k-points, 2 steps): 17 s on 16 vCPUs (AMD EPYC).", "Our DFT code, r²SCAN+rVV10 single point with band energies, 2 runs (30 atoms, 24 k-points): 11 s (bands at 8 k-points) and 31 s (bands at 49 k-points) on 16 vCPUs (AMD EPYC).", "Our DFT code, r²SCAN+rVV10+SOC single point with band energies (30 atoms, 24 k-points, bands at 11 k-points): 51 s on 16 vCPUs (AMD EPYC).", "Together these used 44 vCPU-minutes."]}}